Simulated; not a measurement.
{"material": "amorphous Ta₂Zr₂O₉ on InAlAs₂", "family": "amorphous insulators on silicon, germanium and other cubic channels", "design": {"channel": "InAlAs2", "host": "Ta", "guest": "Zr", "share": 0.5, "nitrogen": 0}, "what": "one periodic stack of amorphous Ta₂Zr₂O₉ and InAlAs₂(001), with two interfaces", "formula": "Al24In24Ta20Zr20As40O102", "method": "A stack is periodic, with two abrupt interfaces on InAlAs₂(001), and has no native oxide, interlayer, hydrogen or fixed charge. Both of the channel's faces end in Al and In. The insulator has just enough extra anions to take the electrons of the faces' cut bonds. The channel is an unstrained, ordered cell of eight atoms, and not a random alloy. The insulator was melted and quenched between the faces by the learned potential PET-MAD, with every mass set to 25 u, under restraints that keep the channel whole, its back bonds free of anions, the anions apart and the film unpolarised. Then r²SCAN relaxed it for up to about eight steps at one k-point, with the channel's inner planes held, and lined up the two sides by the potentials at their atoms. The insulator's edges are medians over 6 cells of the glass alone, which PET-MAD quenched and r²SCAN relaxed. They are from PBE0 with 1/ε∞ of exact exchange, in one snapshot of PET-MAD's zero-point and 300 K vibrations. The channel's edges are HSE06's at r²SCAN's lattice, with the valence edge raised as spin–orbit coupling raises r²SCAN's. The code is our DFT code, but for the channel's lattice and spin–orbit shift and the glass's ε∞, which are VASP's.", "check_against_measurements": {"summary": "This method failed its check, against internal photoemission from one group on 12 channels and photoemission from seven groups on silicon. Between channels, a change in the insulator's conduction edge over the channel's valence edge was 0.68 eV off (root mean square), where 0.5 was allowed and predicting no change gives 0.70. A change of insulator was 0.69 eV off for electrons, against 0.64, and 0.87 for holes, against 0.92. Without silica, both were about twice as far off as predicting no change. Against internal photoemission, the conduction edges of insulators other than silica lay 0.5 eV too low on silicon, on average, and 0.5 eV too high on germanium. Barriers for holes were 0.7 eV too high on average, and Al₂O₃'s and HfO₂'s on silicon 0.9 to 2.3 eV too high. Nine of the alloy channels weren't compared, SiGe among them. The channel's gap, which the barrier for electrons subtracts, is unchecked, as are the density, the permittivity and the bonds.", "properties": {}}, "caveats": ["The potential feels no long-range field, and it sets where the ions near the interface end up, and so the interface's dipole. Melting eight pairs again in r²SCAN moved their mean barriers by up to 0.7 eV, and the standard errors leave that out.", "A stack has a gap if r²SCAN gives it over 0.3 eV at its one k-point. The others are averaged in, and the mean is unsound if they are the majority.", "By our own rule, a cell is partly crystallised if its cations' strongest Bragg peak is over half a perfect crystal's. Glassy ones have 0.15 to 0.4 of it, and some lie between.", "The hybrid's gaps of these glasses can miss those of real films by about 2 eV either way. Silica's is 9.9 eV against a measured 8.9 (Afanas'ev and Stesmans, 2000)."], "this_stack": {"electron_barrier_ev": 1.25, "hole_barrier_ev": 2.94, "r2scan_gap_at_one_k_point_ev": 0.67}, "mean_of_all_stacks": {"electron_barrier_ev": 1.15, "hole_barrier_ev": 3.04, "percent_with_a_gap": 100.0}, "partly_crystallised": false, "strongest_bragg_peak_of_the_cations": 0.2, "mean_atom_of_the_channel_faces": {"bonds_to_insulator_anions": 2.125, "bonds_to_insulator_cations": 0.0, "bonds_along_the_face": 0.0, "share_with_under_four_bonds": 0.125}, "largest_force_left_ev_angstrom": 0.849, "quench_ps": 13.8, "structure_from_learned_potential": {"lattice_angstrom": [[11.771, 0.0, 0.0], [0.0, 11.771, 0.0], [0.0, 0.0, 30.934]], "sites_fractional": [["Al", 0.0285, 0.0172, 0.4636], ["In", 0.2407, 0.2449, 0.4706], ["Al", 0.0498, 0.5172, 0.4857], ["In", 0.2358, 0.744, 0.4835], ["Al", 0.4157, 0.9989, 0.4999], ["In", 0.8251, 0.3297, 0.4698], ["Al", 0.5332, 0.5322, 0.4766], ["In", 0.7477, 0.751, 0.4485], ["As", 0.1103, 0.38, 0.4258], ["As", 0.3972, 0.1245, 0.4324], ["As", 0.1197, 0.8657, 0.4213], ["As", 0.3874, 0.6322, 0.4323], ["As", 0.6235, 0.3802, 0.4324], ["As", 0.8868, 0.1378, 0.4286], ["As", 0.5942, 0.8903, 0.429], ["As", 0.9011, 0.6127, 0.4237], ["Al", 0.0029, 0.2526, 0.3783], ["In", 0.257, 0.0029, 0.3819], ["Al", 0.0, 0.7477, 0.3777], ["In", 0.2557, 0.5051, 0.3819], ["Al", 0.5065, 0.2492, 0.383], ["In", 0.744, 0.9991, 0.3818], ["Al", 0.4999, 0.7549, 0.381], ["In", 0.7514, 0.5029, 0.3784], ["As", 0.1142, 0.125, 0.333], ["As", 0.3858, 0.375, 0.333], ["As", 0.1142, 0.625, 0.333], ["As", 0.3858, 0.875, 0.333], ["As", 0.6142, 0.125, 0.333], ["As", 0.8858, 0.375, 0.333], ["As", 0.6142, 0.625, 0.333], ["As", 0.8858, 0.875, 0.333], ["Al", 0.0, 0.0, 0.2854], ["In", 0.25, 0.25, 0.2854], ["Al", 0.0, 0.5, 0.2854], ["In", 0.25, 0.75, 0.2854], ["Al", 0.5, 0.0, 0.2854], ["In", 0.75, 0.25, 0.2854], ["Al", 0.5, 0.5, 0.2854], ["In", 0.75, 0.75, 0.2854], ["As", 0.1142, 0.375, 0.2378], ["As", 0.3858, 0.125, 0.2378], ["As", 0.1142, 0.875, 0.2378], ["As", 0.3858, 0.625, 0.2378], ["As", 0.6142, 0.375, 0.2378], ["As", 0.8858, 0.125, 0.2378], ["As", 0.6142, 0.875, 0.2378], ["As", 0.8858, 0.625, 0.2378], ["Al", 0.0, 0.25, 0.1903], ["In", 0.25, 0.0, 0.1903], ["Al", 0.0, 0.75, 0.1903], ["In", 0.25, 0.5, 0.1903], ["Al", 0.5, 0.25, 0.1903], ["In", 0.75, 0.0, 0.1903], ["Al", 0.5, 0.75, 0.1903], ["In", 0.75, 0.5, 0.1903], ["As", 0.1142, 0.125, 0.1427], ["As", 0.3858, 0.375, 0.1427], ["As", 0.1142, 0.625, 0.1427], ["As", 0.3858, 0.875, 0.1427], ["As", 0.6142, 0.125, 0.1427], ["As", 0.8858, 0.375, 0.1427], ["As", 0.6142, 0.625, 0.1427], ["As", 0.8858, 0.875, 0.1427], ["Al", 0.9885, 0.0029, 0.0928], ["In", 0.2491, 0.248, 0.0959], ["Al", 0.9907, 0.5094, 0.0952], ["In", 0.2384, 0.755, 0.0923], ["Al", 0.5005, 0.9982, 0.0972], ["In", 0.7497, 0.2493, 0.0926], ["Al", 0.5054, 0.5001, 0.0945], ["In", 0.7502, 0.748, 0.0929], ["As", 0.0996, 0.3712, 0.0511], ["As", 0.3898, 0.1219, 0.05], ["As", 0.0903, 0.8686, 0.0403], ["As", 0.3801, 0.6227, 0.0481], ["As", 0.6125, 0.3782, 0.0445], ["As", 0.8897, 0.1329, 0.0445], ["As", 0.6072, 0.8787, 0.0472], ["As", 0.8963, 0.6401, 0.0444], ["Al", 0.0361, 0.3367, 0.9759], ["In", 0.2319, 0.0119, 0.0096], ["Al", 0.9841, 0.8036, 0.9677], ["In", 0.2696, 0.4572, 0.0096], ["Al", 0.493, 0.2417, 0.9959], ["In", 0.7273, 0.0302, 0.0033], ["Al", 0.4841, 0.7574, 0.0027], ["In", 0.7795, 0.489, 0.0031], ["O", 0.4471, 0.0779, 0.6131], ["Ta", 0.9169, 0.2132, 0.895], ["O", 0.1748, 0.2721, 0.7274], ["O", 0.8429, 0.5846, 0.8653], ["Ta", 0.9106, 0.4621, 0.5761], ["O", 0.8251, 0.2233, 0.8335], ["Ta", 0.9522, 0.5385, 0.9097], ["O", 0.4207, 0.3364, 0.8025], ["O", 0.4182, 0.725, 0.7288], ["Zr", 0.0909, 0.5646, 0.6562], ["O", 0.9445, 0.452, 0.9649], ["Zr", 0.1701, 0.2715, 0.8249], ["O", 0.9116, 0.8534, 0.5944], ["O", 0.059, 0.2182, 0.8691], ["O", 0.7751, 0.052, 0.5711], ["O", 0.9403, 0.4302, 0.5117], ["Ta", 0.2581, 0.779, 0.5977], ["O", 0.6733, 0.6615, 0.7981], ["O", 0.8639, 0.8886, 0.9621], ["Zr", 0.3972, 0.6, 0.6853], ["O", 0.4916, 0.7263, 0.8907], ["Ta", 0.2868, 0.2428, 0.9355], ["O", 0.2165, 0.1154, 0.9559], ["O", 0.9116, 0.3152, 0.6037], ["O", 0.8015, 0.7702, 0.5153], ["Ta", 0.3704, 0.8131, 0.9059], ["Ta", 0.0356, 0.1919, 0.6186], ["Zr", 0.8488, 0.3844, 0.6731], ["O", 0.1337, 0.7111, 0.6226], ["Zr", 0.213, 0.5812, 0.8366], ["O", 0.2461, 0.7395, 0.8786], ["O", 0.7219, 0.5104, 0.9344], ["O", 0.9677, 0.2233, 0.9517], ["Zr", 0.2495, 0.795, 0.73], ["O", 0.3325, 0.4651, 0.8822], ["Ta", 0.8269, 0.9672, 0.6204], ["O", 0.0717, 0.5063, 0.5828], ["O", 0.0702, 0.0747, 0.5807], ["O", 0.0021, 0.9351, 0.5096], ["O", 0.4592, 0.0473, 0.7895], ["O", 0.2014, 0.6541, 0.7753], ["Ta", 0.0852, 0.8282, 0.8722], ["O", 0.8907, 0.6322, 0.5648], ["O", 0.855, 0.1395, 0.7453], ["O", 0.8752, 0.0606, 0.8908], ["O", 0.1696, 0.1557, 0.6542], ["O", 0.5536, 0.21, 0.5589], ["Zr", 0.7881, 0.9229, 0.9053], ["O", 0.371, 0.4245, 0.6977], ["O", 0.5576, 0.3101, 0.7234], ["O", 0.9549, 0.674, 0.9414], ["Zr", 0.7386, 0.524, 0.7634], ["Ta", 0.2067, 0.4176, 0.5649], ["O", 0.0596, 0.7019, 0.8309], ["O", 0.3836, 0.7122, 0.6311], ["O", 0.0965, 0.8495, 0.9322], ["O", 0.8242, 0.3643, 0.7411], ["O", 0.5542, 0.3221, 0.8786], ["Zr", 0.6013, 0.1548, 0.9151], ["Ta", 0.5913, 0.4283, 0.6859], ["O", 0.8967, 0.385, 0.8851], ["Zr", 0.9721, 0.7815, 0.5389], ["O", 0.8748, 0.6087, 0.7802], ["Zr", 0.5065, 0.6833, 0.7832], ["O", 0.7515, 0.4767, 0.5588], ["O", 0.6146, 0.6808, 0.5776], ["O", 0.7284, 0.8847, 0.8376], ["O", 0.3331, 0.0931, 0.5371], ["Ta", 0.2701, 0.3117, 0.6802], ["O", 0.5254, 0.8434, 0.8025], ["O", 0.978, 0.2669, 0.6821], ["O", 0.5379, 0.9696, 0.5288], ["O", 0.6942, 0.3393, 0.6527], ["O", 0.6598, 0.6114, 0.4874], ["O", 0.2676, 0.1546, 0.7922], ["O", 0.033, 0.0308, 0.7356], ["O", 0.0224, 0.2489, 0.7873], ["O", 0.6238, 0.1776, 0.9827], ["O", 0.1362, 0.1017, 0.4872], ["O", 0.6684, 0.9445, 0.628], ["O", 0.2354, 0.6255, 0.6897], ["O", 0.5725, 0.6729, 0.9701], ["O", 0.5872, 0.5324, 0.8689], ["Ta", 0.4553, 0.4328, 0.85], ["O", 0.0947, 0.5384, 0.8869], ["Ta", 0.0319, 0.1906, 0.7336], ["O", 0.8526, 0.918, 0.6852], ["O", 0.4849, 0.5096, 0.5284], ["Zr", 0.4536, 0.5968, 0.5801], ["O", 0.3199, 0.3131, 0.5337], ["O", 0.405, 0.58, 0.8172], ["O", 0.7005, 0.4002, 0.8077], ["O", 0.2844, 0.2341, 0.8757], ["O", 0.3855, 0.8251, 0.9663], ["O", 0.379, 0.9504, 0.8787], ["O", 0.2819, 0.8795, 0.783], ["Ta", 0.4026, 0.2091, 0.5718], ["O", 0.9138, 0.0959, 0.638], ["Zr", 0.7233, 0.401, 0.8767], ["O", 0.7271, 0.7475, 0.899], ["O", 0.6281, 0.1663, 0.7808], ["Zr", 0.607, 0.0408, 0.5785], ["O", 0.3692, 0.173, 0.7024], ["O", 0.0842, 0.7958, 0.721], ["O", 0.7203, 0.9685, 0.7594], ["O", 0.312, 0.5032, 0.5963], ["Zr", 0.3032, 0.0048, 0.8204], ["O", 0.1472, 0.8183, 0.5491], ["O", 0.6634, 0.999, 0.9382], ["Ta", 0.6281, 0.6389, 0.9157], ["O", 0.0133, 0.5614, 0.7119], ["O", 0.1449, 0.9566, 0.8479], ["O", 0.9126, 0.5136, 0.6378], ["O", 0.3, 0.909, 0.4981], ["O", 0.3776, 0.3379, 0.9811], ["O", 0.3354, 0.7057, 0.55], ["O", 0.9047, 0.8281, 0.775], ["Zr", 0.0312, 0.6776, 0.7601], ["Zr", 0.3164, 0.0518, 0.6554], ["Ta", 0.7312, 0.6359, 0.543], ["Zr", 0.4525, 0.2058, 0.7624], ["O", 0.1729, 0.3558, 0.9523], ["O", 0.4422, 0.1791, 0.9404], ["O", 0.343, 0.2764, 0.6229], ["O", 0.5518, 0.5491, 0.7339], ["O", 0.925, 0.8379, 0.8698], ["O", 0.2626, 0.941, 0.6009], ["O", 0.1792, 0.4339, 0.8119], ["O", 0.1604, 0.4056, 0.6533], ["O", 0.1815, 0.4745, 0.51], ["O", 0.7435, 0.2535, 0.9108], ["O", 0.3024, 0.916, 0.6876], ["O", 0.5151, 0.5183, 0.6418], ["O", 0.6079, 0.0633, 0.8589], ["O", 0.0605, 0.6639, 0.4979], ["Ta", 0.7659, 0.2461, 0.7809], ["Zr", 0.8235, 0.7329, 0.829], ["Ta", 0.6148, 0.9783, 0.8072], ["O", 0.7331, 0.5131, 0.6966], ["Zr", 0.1719, 0.9918, 0.5393], ["Ta", 0.8754, 0.9605, 0.7405], ["O", 0.1213, 0.2844, 0.577]]}, "structure_after_r2scan": {"lattice_angstrom": [[11.771, 0.0, 0.0], [0.0, 11.771, 0.0], [0.0, 0.0, 30.934]], "sites_fractional": [["Al", 0.03, 0.0236, 0.4674], ["In", 0.2385, 0.2454, 0.4706], ["Al", 0.0459, 0.5329, 0.4853], ["In", 0.2384, 0.7486, 0.4821], ["Al", 0.4165, 0.9976, 0.5028], ["In", 0.8299, 0.3324, 0.4698], ["Al", 0.536, 0.5329, 0.4799], ["In", 0.7491, 0.753, 0.4509], ["As", 0.1077, 0.3821, 0.4277], ["As", 0.3963, 0.1246, 0.4343], ["As", 0.1187, 0.872, 0.4238], ["As", 0.3897, 0.6327, 0.434], ["As", 0.6255, 0.3801, 0.4349], ["As", 0.8878, 0.1393, 0.4299], ["As", 0.5946, 0.8887, 0.4304], ["As", 0.9032, 0.6183, 0.4247], ["Al", 0.0036, 0.2534, 0.3786], ["In", 0.2577, 0.0046, 0.3817], ["Al", 0.0032, 0.7518, 0.3779], ["In", 0.2559, 0.5051, 0.3824], ["Al", 0.5063, 0.2489, 0.3835], ["In", 0.7435, 0.9986, 0.3822], ["Al", 0.5013, 0.7546, 0.3811], ["In", 0.7522, 0.5032, 0.3796], ["As", 0.1142, 0.125, 0.333], ["As", 0.3858, 0.375, 0.333], ["As", 0.1142, 0.625, 0.333], ["As", 0.3858, 0.875, 0.333], ["As", 0.6142, 0.125, 0.333], ["As", 0.8858, 0.375, 0.333], ["As", 0.6142, 0.625, 0.333], ["As", 0.8858, 0.875, 0.333], ["Al", 0.0, 0.0, 0.2854], ["In", 0.25, 0.25, 0.2854], ["Al", 0.0, 0.5, 0.2854], ["In", 0.25, 0.75, 0.2854], ["Al", 0.5, 0.0, 0.2854], ["In", 0.75, 0.25, 0.2854], ["Al", 0.5, 0.5, 0.2854], ["In", 0.75, 0.75, 0.2854], ["As", 0.1142, 0.375, 0.2378], ["As", 0.3858, 0.125, 0.2378], ["As", 0.1142, 0.875, 0.2378], ["As", 0.3858, 0.625, 0.2378], ["As", 0.6142, 0.375, 0.2378], ["As", 0.8858, 0.125, 0.2378], ["As", 0.6142, 0.875, 0.2378], ["As", 0.8858, 0.625, 0.2378], ["Al", 0.0, 0.25, 0.1903], ["In", 0.25, 0.0, 0.1903], ["Al", 0.0, 0.75, 0.1903], ["In", 0.25, 0.5, 0.1903], ["Al", 0.5, 0.25, 0.1903], ["In", 0.75, 0.0, 0.1903], ["Al", 0.5, 0.75, 0.1903], ["In", 0.75, 0.5, 0.1903], ["As", 0.1142, 0.125, 0.1427], ["As", 0.3858, 0.375, 0.1427], ["As", 0.1142, 0.625, 0.1427], ["As", 0.3858, 0.875, 0.1427], ["As", 0.6142, 0.125, 0.1427], ["As", 0.8858, 0.375, 0.1427], ["As", 0.6142, 0.625, 0.1427], ["As", 0.8858, 0.875, 0.1427], ["Al", 0.9873, 0.0074, 0.0929], ["In", 0.2503, 0.2471, 0.0958], ["Al", 0.9923, 0.5073, 0.0949], ["In", 0.2363, 0.7583, 0.0927], ["Al", 0.5034, 0.997, 0.0964], ["In", 0.7496, 0.25, 0.0929], ["Al", 0.502, 0.5045, 0.0953], ["In", 0.7515, 0.7462, 0.0936], ["As", 0.0994, 0.3669, 0.0503], ["As", 0.3958, 0.1256, 0.0498], ["As", 0.0902, 0.8759, 0.04], ["As", 0.3754, 0.6249, 0.0483], ["As", 0.6165, 0.3886, 0.0463], ["As", 0.8934, 0.1411, 0.0443], ["As", 0.6118, 0.8766, 0.0466], ["As", 0.9024, 0.6444, 0.0451], ["Al", 0.0445, 0.3469, 0.9733], ["In", 0.2319, 0.0243, 0.0095], ["Al", 0.9807, 0.8214, 0.9675], ["In", 0.2677, 0.4592, 0.0089], ["Al", 0.4974, 0.2587, 0.0008], ["In", 0.7541, 0.0111, 0.0035], ["Al", 0.4839, 0.7562, 0.0038], ["In", 0.7828, 0.4971, 0.0031], ["O", 0.4502, 0.0906, 0.615], ["Ta", 0.9217, 0.2292, 0.8924], ["O", 0.186, 0.3187, 0.7309], ["O", 0.8437, 0.607, 0.8666], ["Ta", 0.9119, 0.4728, 0.5768], ["O", 0.8247, 0.2469, 0.8301], ["Ta", 0.9545, 0.5567, 0.9108], ["O", 0.42, 0.3425, 0.8037], ["O", 0.4117, 0.7302, 0.7362], ["Zr", 0.0942, 0.5588, 0.6554], ["O", 0.954, 0.4642, 0.9641], ["Zr", 0.177, 0.29, 0.8212], ["O", 0.9085, 0.87, 0.5961], ["O", 0.0619, 0.2504, 0.8658], ["O", 0.7783, 0.0712, 0.5692], ["O", 0.9395, 0.4455, 0.5131], ["Ta", 0.258, 0.7816, 0.6029], ["O", 0.6815, 0.6726, 0.799], ["O", 0.8644, 0.9103, 0.9602], ["Zr", 0.4001, 0.6052, 0.6907], ["O", 0.495, 0.7365, 0.8902], ["Ta", 0.295, 0.256, 0.9307], ["O", 0.2234, 0.1375, 0.9578], ["O", 0.9073, 0.3286, 0.6067], ["O", 0.8019, 0.778, 0.5175], ["Ta", 0.3743, 0.8224, 0.9073], ["Ta", 0.0535, 0.2244, 0.6224], ["Zr", 0.8402, 0.3898, 0.6714], ["O", 0.1425, 0.7118, 0.6335], ["Zr", 0.2085, 0.6114, 0.8339], ["O", 0.2454, 0.7569, 0.8786], ["O", 0.7321, 0.5235, 0.9342], ["O", 0.9745, 0.2348, 0.9487], ["Zr", 0.273, 0.8408, 0.7415], ["O", 0.3555, 0.4147, 0.8929], ["Ta", 0.8344, 0.9929, 0.6192], ["O", 0.073, 0.5228, 0.5839], ["O", 0.127, 0.0996, 0.5932], ["O", 0.0073, 0.9469, 0.5154], ["O", 0.4604, 0.065, 0.8018], ["O", 0.2073, 0.6776, 0.7738], ["Ta", 0.0872, 0.8487, 0.8736], ["O", 0.8889, 0.6436, 0.5688], ["O", 0.8548, 0.1566, 0.7457], ["O", 0.8856, 0.0756, 0.8865], ["O", 0.1614, 0.1699, 0.6725], ["O", 0.5499, 0.223, 0.5598], ["Zr", 0.7807, 0.9453, 0.8989], ["O", 0.4096, 0.4171, 0.6968], ["O", 0.5859, 0.3208, 0.7355], ["O", 0.9509, 0.6887, 0.9443], ["Zr", 0.7484, 0.5412, 0.7614], ["Ta", 0.2017, 0.426, 0.5626], ["O", 0.0578, 0.7278, 0.8276], ["O", 0.3781, 0.7128, 0.6389], ["O", 0.0972, 0.8613, 0.9335], ["O", 0.8281, 0.3799, 0.7398], ["O", 0.5725, 0.3264, 0.8727], ["Zr", 0.6111, 0.1702, 0.9181], ["Ta", 0.5872, 0.4313, 0.6901], ["O", 0.9029, 0.4051, 0.8837], ["Zr", 0.9714, 0.7894, 0.542], ["O", 0.8855, 0.6277, 0.7774], ["Zr", 0.5123, 0.6877, 0.7891], ["O", 0.7521, 0.488, 0.5631], ["O", 0.6103, 0.6908, 0.5797], ["O", 0.7368, 0.8853, 0.8346], ["O", 0.338, 0.0946, 0.539], ["Ta", 0.2767, 0.3326, 0.6825], ["O", 0.53, 0.8531, 0.8012], ["O", 0.9753, 0.2818, 0.6845], ["O", 0.5399, 0.9758, 0.5319], ["O", 0.6816, 0.3386, 0.6556], ["O", 0.6619, 0.6146, 0.4902], ["O", 0.2712, 0.1675, 0.7874], ["O", 0.0358, 0.0467, 0.7375], ["O", 0.0357, 0.2597, 0.784], ["O", 0.6229, 0.2015, 0.9807], ["O", 0.1383, 0.1055, 0.4921], ["O", 0.6764, 0.9739, 0.6302], ["O", 0.2435, 0.559, 0.6894], ["O", 0.5676, 0.668, 0.9708], ["O", 0.5893, 0.5409, 0.8705], ["Ta", 0.461, 0.4339, 0.852], ["O", 0.096, 0.5689, 0.8869], ["Ta", 0.0523, 0.2041, 0.7298], ["O", 0.8589, 0.949, 0.6836], ["O", 0.4881, 0.5143, 0.5323], ["Zr", 0.4539, 0.5989, 0.5845], ["O", 0.3109, 0.3145, 0.5342], ["O", 0.4004, 0.5871, 0.8254], ["O", 0.7073, 0.4219, 0.8064], ["O", 0.2764, 0.2043, 0.8704], ["O", 0.386, 0.825, 0.9675], ["O", 0.3872, 0.965, 0.8852], ["O", 0.2795, 0.907, 0.7973], ["Ta", 0.3988, 0.2142, 0.5727], ["O", 0.9344, 0.118, 0.6317], ["Zr", 0.7319, 0.4162, 0.8749], ["O", 0.7216, 0.7717, 0.9075], ["O", 0.631, 0.1618, 0.7838], ["Zr", 0.6098, 0.0583, 0.5789], ["O", 0.3738, 0.1989, 0.7039], ["O", 0.1171, 0.8271, 0.7203], ["O", 0.7222, 0.9769, 0.7599], ["O", 0.3132, 0.4952, 0.597], ["Zr", 0.3013, 0.0453, 0.8333], ["O", 0.1389, 0.8295, 0.5608], ["O", 0.6742, 0.0175, 0.9422], ["Ta", 0.6323, 0.6509, 0.917], ["O", 0.0194, 0.5939, 0.7097], ["O", 0.1399, 0.9857, 0.8555], ["O", 0.9135, 0.5199, 0.6401], ["O", 0.2995, 0.9068, 0.5059], ["O", 0.3778, 0.3377, 0.9824], ["O", 0.3344, 0.7072, 0.5561], ["O", 0.916, 0.8486, 0.7713], ["Zr", 0.0412, 0.7104, 0.7549], ["Zr", 0.3136, 0.0695, 0.6563], ["Ta", 0.7283, 0.646, 0.5458], ["Zr", 0.455, 0.2117, 0.7648], ["O", 0.18, 0.3704, 0.9498], ["O", 0.4436, 0.1917, 0.9314], ["O", 0.3223, 0.2627, 0.6244], ["O", 0.5533, 0.5608, 0.7388], ["O", 0.9262, 0.8504, 0.872], ["O", 0.278, 0.9387, 0.6105], ["O", 0.1928, 0.4548, 0.8172], ["O", 0.1451, 0.3801, 0.6453], ["O", 0.1804, 0.4926, 0.5095], ["O", 0.755, 0.2694, 0.9104], ["O", 0.3344, 0.9601, 0.7003], ["O", 0.5189, 0.5342, 0.6457], ["O", 0.6411, 0.0545, 0.8639], ["O", 0.0633, 0.6788, 0.501], ["Ta", 0.7579, 0.2643, 0.7781], ["Zr", 0.8405, 0.7455, 0.8261], ["Ta", 0.62, 0.9888, 0.8081], ["O", 0.7277, 0.5209, 0.6952], ["Zr", 0.1744, 0.9986, 0.5445], ["Ta", 0.8774, 0.9845, 0.7398], ["O", 0.0983, 0.3011, 0.569]]}, "definitions": "The barrier for holes is the channel's valence edge less the insulator's, and that for electrons is the insulator's conduction edge less the channel's. By our own rule, the glass's valence edge passes over one filled level for every 20 anions, which in oxides usually puts it 0.2 to 0.7 eV under the highest, and with nitrogen can put it further. Its conduction edge passes over up to as many empty levels that are spread over fewer than ten atoms.", "run_times": ["r²SCAN and HSE06 on the channel's crystal in our DFT code (8 atoms): 322 s on 16 vCPUs (Intel Xeon).", "melt, quench and vibrations of the glass with PET-MAD, 6 runs (104 atoms): 978 to 2,252 s each on 4 vCPUs (AMD EPYC, Intel Xeon).", "r²SCAN relaxation of the glass in our DFT code, 6 runs (104 atoms): 138 to 628 s each on 16 vCPUs (AMD EPYC, Intel Xeon).", "levels of the glass in our DFT code, once with HSE06 and twice with dielectric-dependent PBE0, 6 runs (104 atoms): 210 to 450 s each on 16 vCPUs (AMD EPYC).", "melt and quench of the insulator on the channel with PET-MAD, 10 runs (230 atoms): 638 to 1,238 s each on 16 vCPUs (AMD EPYC, Intel Xeon).", "r²SCAN relaxation of the stack in our DFT code, 10 runs (230 atoms): 170 to 600 s each on 16 vCPUs (AMD EPYC, Intel Xeon)."]}